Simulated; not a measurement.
{"formula": "Nd2Si2O7", "space_group": "P2_1/c", "property": "infrared spectrum", "method": {"name": "r²SCAN, from the harmonic vibrations at Γ and the Born charges", "program": "our DFT code", "known_error": "In our tests of r²SCAN on 200 measured infrared and Raman lines of 41 crystals, half of the frequencies were within 1.6% and nine in ten within 7%, soft ones worst, but no intensity was compared with a measurement; none of those tests used our PAW files with 4f in the core."}, "notes": ["By symmetry, the optical modes are 33Ag + 33Bg, seen in Raman spectra alone; and 32Au + 31Bu, seen in infrared spectra alone.", "Only a few kinds of bond are examined in naming a mode's motion, so it may also stretch others.", "The lines are at their harmonic, transverse frequencies. Stability away from Γ wasn't calculated. Intensities are areas, averaged over directions and for a mole of the formula as it's written. A relative one has the largest as 100, and is null where symmetry forbids the line. Brackets give the direction of the field that is absorbed. Only the main shares of the kinetic energy are given.", "The remaining notes are on the crystal's structure and ground state.", "The measured crystal that matches it was made under high pressure, and may be only metastable at normal pressure.", "Nd is calculated as trivalent, with its 4f electrons held in the core, so their moment and levels are left out. Its PAW file is pslibrary's, regenerated with an added f projector that was set by agreement with VASP.", "The gap in r²SCAN is usually too narrow, but the 4f levels that are left out, above all Pr's and Tb's, can really lie inside a wide gap, and make the real one narrower still."], "structure": {"cell": {"a": 6.681, "b": 6.738, "c": 12.8, "beta": 108.46}, "sites": [["Nd", "4e", 0.0306, 0.1061, 0.3606], ["Nd", "4e", 0.3613, 0.1854, 0.1576], ["Si", "4e", 0.2055, 0.5745, 0.393], ["Si", "4e", 0.3948, 0.6743, 0.0852], ["O", "4e", 0.0022, 0.7178, 0.3358], ["O", "4e", 0.1619, 0.1071, 0.9634], ["O", "4e", 0.2231, 0.007, 0.5494], ["O", "4e", 0.2892, 0.504, 0.2928], ["O", "4e", 0.3034, 0.6738, 0.657], ["O", "4e", 0.3811, 0.0828, 0.3438], ["O", "4e", 0.4011, 0.7139, 0.4711]], "relaxed_in": "r²SCAN", "starting_structure": "a measured one from the Crystallography Open Database"}, "values": {"infrared_active_lines": 63, "strongest_line_cm-1": 875, "its_intensity_km_per_mol": 754, "total_intensity_km_per_mol": 8336, "highest_polar_longitudinal_frequency_cm-1": 1050, "lines": [{"frequency_cm-1": 60, "symmetry": "Bu (⊥ b)", "relative_intensity": 2, "raman_active": false, "kinetic_energy": "Nd 73%, O 18%"}, {"frequency_cm-1": 67, "symmetry": "Ag", "relative_intensity": null, "raman_active": true, "kinetic_energy": "Nd 85%"}, {"frequency_cm-1": 72, "symmetry": "Au (∥ b)", "relative_intensity": 0, "raman_active": false, "kinetic_energy": "Nd 62%, O 24%"}, {"frequency_cm-1": 75, "symmetry": "Bg", "relative_intensity": null, "raman_active": true, "kinetic_energy": "Nd 78%"}, {"frequency_cm-1": 78, "symmetry": "Au (∥ b)", "relative_intensity": 1, "raman_active": false, "kinetic_energy": "Nd 85%"}, {"frequency_cm-1": 80, "symmetry": "Bg", "relative_intensity": null, "raman_active": true, "kinetic_energy": "Nd 87%"}, {"frequency_cm-1": 84, "symmetry": "Ag", "relative_intensity": null, "raman_active": true, "kinetic_energy": "Nd 90%"}, {"frequency_cm-1": 98, "symmetry": "Au (∥ b)", "relative_intensity": 1, "raman_active": false, "kinetic_energy": "Nd 87%"}, {"frequency_cm-1": 104, "symmetry": "Ag", "relative_intensity": null, "raman_active": true, "kinetic_energy": "Nd 76%, O 18%"}, {"frequency_cm-1": 105, "symmetry": "Bg", "relative_intensity": null, "raman_active": true, "kinetic_energy": "Nd 88%"}, {"frequency_cm-1": 109, "symmetry": "Bu (⊥ b)", "relative_intensity": 2, "raman_active": false, "kinetic_energy": "Nd 82%"}, {"frequency_cm-1": 110, "symmetry": "Ag", "relative_intensity": null, "raman_active": true, "kinetic_energy": "Nd 83%"}, {"frequency_cm-1": 124, "symmetry": "Bg", "relative_intensity": null, "raman_active": true, "kinetic_energy": "Nd 87%"}, {"frequency_cm-1": 125, "symmetry": "Bu (⊥ b)", "relative_intensity": 3, "raman_active": false, "kinetic_energy": "Nd 81%, O 16%"}, {"frequency_cm-1": 126, "symmetry": "Ag", "relative_intensity": null, "raman_active": true, "kinetic_energy": "Nd 83%"}, {"frequency_cm-1": 127, "symmetry": "Au (∥ b)", "relative_intensity": 3, "raman_active": false, "kinetic_energy": "Nd 86%"}, {"frequency_cm-1": 144, "symmetry": "Au (∥ b)", "relative_intensity": 0, "raman_active": false, "kinetic_energy": "Nd 83%"}, {"frequency_cm-1": 144, "symmetry": "Ag", "relative_intensity": null, "raman_active": true, "kinetic_energy": "Nd 65%, O 26%"}, {"frequency_cm-1": 147, "symmetry": "Bg", "relative_intensity": null, "raman_active": true, "kinetic_energy": "Nd 77%, O 16%"}, {"frequency_cm-1": 155, "symmetry": "Bu (⊥ b)", "relative_intensity": 4, "raman_active": false, "kinetic_energy": "Nd 81%, O 16%"}, {"frequency_cm-1": 157, "symmetry": "Bg", "relative_intensity": null, "raman_active": true, "kinetic_energy": "Nd 75%, O 21%"}, {"frequency_cm-1": 168, "symmetry": "Au (∥ b)", "relative_intensity": 49, "raman_active": false, "kinetic_energy": "O 44%, Nd 39%, Si 16%"}, {"frequency_cm-1": 171, "symmetry": "Bg", "relative_intensity": null, "raman_active": true, "kinetic_energy": "O 66%, Nd 17%, Si 16%"}, {"frequency_cm-1": 175, "symmetry": "Ag", "relative_intensity": null, "raman_active": true, "kinetic_energy": "O 57%, Nd 32%"}, {"frequency_cm-1": 182, "symmetry": "Bu (⊥ b)", "relative_intensity": 3, "raman_active": false, "kinetic_energy": "O 57%, Nd 26%, Si 17%"}, {"frequency_cm-1": 185, "symmetry": "Au (∥ b)", "relative_intensity": 7, "raman_active": false, "kinetic_energy": "O 53%, Nd 34%", "motion": "stretches Nd–O"}, {"frequency_cm-1": 191, "symmetry": "Bu (⊥ b)", "relative_intensity": 49, "raman_active": false, "kinetic_energy": "O 57%, Nd 32%"}, {"frequency_cm-1": 194, "symmetry": "Bu (⊥ b)", "relative_intensity": 57, "raman_active": false, "kinetic_energy": "O 50%, Nd 37%"}, {"frequency_cm-1": 198, "symmetry": "Ag", "relative_intensity": null, "raman_active": true, "kinetic_energy": "O 59%, Nd 25%, Si 16%", "motion": "stretches Nd–O"}, {"frequency_cm-1": 202, "symmetry": "Bg", "relative_intensity": null, "raman_active": true, "kinetic_energy": "O 64%, Si 21%", "motion": "stretches Nd–O"}, {"frequency_cm-1": 205, "symmetry": "Au (∥ b)", "relative_intensity": 0, "raman_active": false, "kinetic_energy": "O 78%, Si 20%"}, {"frequency_cm-1": 213, "symmetry": "Ag", "relative_intensity": null, "raman_active": true, "kinetic_energy": "O 56%, Si 27%, Nd 17%", "motion": "shifts Si₂O₇ groups"}, {"frequency_cm-1": 217, "symmetry": "Bg", "relative_intensity": null, "raman_active": true, "kinetic_energy": "O 68%, Si 21%", "motion": "stretches Nd–O"}, {"frequency_cm-1": 221, "symmetry": "Bu (⊥ b)", "relative_intensity": 6, "raman_active": false, "kinetic_energy": "O 75%"}, {"frequency_cm-1": 222, "symmetry": "Au (∥ b)", "relative_intensity": 1, "raman_active": false, "kinetic_energy": "O 66%, Si 22%", "motion": "stretches Nd–O"}, {"frequency_cm-1": 229, "symmetry": "Ag", "relative_intensity": null, "raman_active": true, "kinetic_energy": "O 67%, Si 22%"}, {"frequency_cm-1": 234, "symmetry": "Bg", "relative_intensity": null, "raman_active": true, "kinetic_energy": "O 72%, Si 23%"}, {"frequency_cm-1": 237, "symmetry": "Ag", "relative_intensity": null, "raman_active": true, "kinetic_energy": "O 70%, Si 20%", "motion": "stretches Nd–O"}, {"frequency_cm-1": 242, "symmetry": "Bu (⊥ b)", "relative_intensity": 22, "raman_active": false, "kinetic_energy": "O 68%, Nd 21%", "motion": "stretches Nd–O"}, {"frequency_cm-1": 242, "symmetry": "Bg", "relative_intensity": null, "raman_active": true, "kinetic_energy": "O 69%, Si 19%", "motion": "stretches Nd–O"}, {"frequency_cm-1": 242, "symmetry": "Au (∥ b)", "relative_intensity": 0, "raman_active": false, "kinetic_energy": "O 80%", "motion": "bends Si₂O₇ groups"}, {"frequency_cm-1": 248, "symmetry": "Au (∥ b)", "relative_intensity": 6, "raman_active": false, "kinetic_energy": "O 78%", "motion": "stretches Nd–O"}, {"frequency_cm-1": 250, "symmetry": "Ag", "relative_intensity": null, "raman_active": true, "kinetic_energy": "O 84%", "motion": "bends Si₂O₇ groups"}, {"frequency_cm-1": 251, "symmetry": "Bu (⊥ b)", "relative_intensity": 2, "raman_active": false, "kinetic_energy": "O 74%, Si 19%", "motion": "stretches Nd–O"}, {"frequency_cm-1": 264, "symmetry": "Bg", "relative_intensity": null, "raman_active": true, "kinetic_energy": "O 86%", "motion": "stretches Nd–O"}, {"frequency_cm-1": 268, "symmetry": "Bu (⊥ b)", "relative_intensity": 25, "raman_active": false, "kinetic_energy": "O 81%", "motion": "bends Si₂O₇ groups"}, {"frequency_cm-1": 271, "symmetry": "Au (∥ b)", "relative_intensity": 0, "raman_active": false, "kinetic_energy": "O 89%", "motion": "bends Si₂O₇ groups"}, {"frequency_cm-1": 272, "symmetry": "Ag", "relative_intensity": null, "raman_active": true, "kinetic_energy": "O 81%, Si 17%"}, {"frequency_cm-1": 279, "symmetry": "Bg", "relative_intensity": null, "raman_active": true, "kinetic_energy": "O 69%, Si 20%", "motion": "bends Si₂O₇ groups"}, {"frequency_cm-1": 279, "symmetry": "Ag", "relative_intensity": null, "raman_active": true, "kinetic_energy": "O 87%", "motion": "stretches Nd–O"}, {"frequency_cm-1": 281, "symmetry": "Au (∥ b)", "relative_intensity": 0, "raman_active": false, "kinetic_energy": "O 77%, Si 21%", "motion": "stretches Nd–O"}, {"frequency_cm-1": 290, "symmetry": "Bg", "relative_intensity": null, "raman_active": true, "kinetic_energy": "O 83%", "motion": "stretches Nd–O"}, {"frequency_cm-1": 291, "symmetry": "Bu (⊥ b)", "relative_intensity": 2, "raman_active": false, "kinetic_energy": "O 78%, Si 20%", "motion": "turns Si₂O₇ groups"}, {"frequency_cm-1": 296, "symmetry": "Bg", "relative_intensity": null, "raman_active": true, "kinetic_energy": "O 80%", "motion": "bends Si₂O₇ groups"}, {"frequency_cm-1": 309, "symmetry": "Bu (⊥ b)", "relative_intensity": 8, "raman_active": false, "kinetic_energy": "O 86%", "motion": "bends Si₂O₇ groups"}, {"frequency_cm-1": 309, "symmetry": "Au (∥ b)", "relative_intensity": 8, "raman_active": false, "kinetic_energy": "O 78%, Si 19%", "motion": "stretches Nd–O"}, {"frequency_cm-1": 318, "symmetry": "Ag", "relative_intensity": null, "raman_active": true, "kinetic_energy": "O 90%", "motion": "bends Si₂O₇ groups"}, {"frequency_cm-1": 325, "symmetry": "Bu (⊥ b)", "relative_intensity": 8, "raman_active": false, "kinetic_energy": "O 91%", "motion": "bends Si₂O₇ groups"}, {"frequency_cm-1": 347, "symmetry": "Au (∥ b)", "relative_intensity": 3, "raman_active": false, "kinetic_energy": "O 88%", "motion": "bends Si₂O₇ groups"}, {"frequency_cm-1": 350, "symmetry": "Bg", "relative_intensity": null, "raman_active": true, "kinetic_energy": "O 89%", "motion": "bends Si₂O₇ groups"}, {"frequency_cm-1": 351, "symmetry": "Ag", "relative_intensity": null, "raman_active": true, "kinetic_energy": "O 85%", "motion": "bends Si₂O₇ groups"}, {"frequency_cm-1": 358, "symmetry": "Bg", "relative_intensity": null, "raman_active": true, "kinetic_energy": "O 89%", "motion": "bends Si₂O₇ groups"}, {"frequency_cm-1": 361, "symmetry": "Au (∥ b)", "relative_intensity": 3, "raman_active": false, "kinetic_energy": "O 92%", "motion": "bends Si₂O₇ groups"}, {"frequency_cm-1": 364, "symmetry": "Ag", "relative_intensity": null, "raman_active": true, "kinetic_energy": "O 85%", "motion": "bends Si₂O₇ groups"}, {"frequency_cm-1": 368, "symmetry": "Bu (⊥ b)", "relative_intensity": 6, "raman_active": false, "kinetic_energy": "O 94%", "motion": "bends Si₂O₇ groups"}, {"frequency_cm-1": 368, "symmetry": "Ag", "relative_intensity": null, "raman_active": true, "kinetic_energy": "O 93%", "motion": "bends Si₂O₇ groups"}, {"frequency_cm-1": 378, "symmetry": "Bu (⊥ b)", "relative_intensity": 6, "raman_active": false, "kinetic_energy": "O 88%", "motion": "bends Si₂O₇ groups"}, {"frequency_cm-1": 385, "symmetry": "Au (∥ b)", "relative_intensity": 1, "raman_active": false, "kinetic_energy": "O 84%", "motion": "bends Si₂O₇ groups"}, {"frequency_cm-1": 391, "symmetry": "Bg", "relative_intensity": null, "raman_active": true, "kinetic_energy": "O 87%", "motion": "bends Si₂O₇ groups"}, {"frequency_cm-1": 417, "symmetry": "Ag", "relative_intensity": null, "raman_active": true, "kinetic_energy": "O 97%", "motion": "bends Si₂O₇ groups"}, {"frequency_cm-1": 427, "symmetry": "Au (∥ b)", "relative_intensity": 0, "raman_active": false, "kinetic_energy": "O 90%", "motion": "bends Si₂O₇ groups"}, {"frequency_cm-1": 431, "symmetry": "Bu (⊥ b)", "relative_intensity": 15, "raman_active": false, "kinetic_energy": "O 77%, Si 22%", "motion": "bends Si₂O₇ groups"}, {"frequency_cm-1": 433, "symmetry": "Bg", "relative_intensity": null, "raman_active": true, "kinetic_energy": "O 82%, Si 17%", "motion": "bends Si₂O₇ groups"}, {"frequency_cm-1": 435, "symmetry": "Au (∥ b)", "relative_intensity": 15, "raman_active": false, "kinetic_energy": "O 81%, Si 19%", "motion": "bends Si₂O₇ groups"}, {"frequency_cm-1": 440, "symmetry": "Ag", "relative_intensity": null, "raman_active": true, "kinetic_energy": "O 79%, Si 20%", "motion": "bends Si₂O₇ groups"}, {"frequency_cm-1": 457, "symmetry": "Bg", "relative_intensity": null, "raman_active": true, "kinetic_energy": "O 91%", "motion": "bends Si₂O₇ groups"}, {"frequency_cm-1": 462, "symmetry": "Ag", "relative_intensity": null, "raman_active": true, "kinetic_energy": "O 79%, Si 20%", "motion": "bends Si₂O₇ groups"}, {"frequency_cm-1": 469, "symmetry": "Bu (⊥ b)", "relative_intensity": 9, "raman_active": false, "kinetic_energy": "O 84%", "motion": "bends Si₂O₇ groups"}, {"frequency_cm-1": 474, "symmetry": "Au (∥ b)", "relative_intensity": 17, "raman_active": false, "kinetic_energy": "O 82%, Si 18%", "motion": "bends Si₂O₇ groups"}, {"frequency_cm-1": 479, "symmetry": "Bu (⊥ b)", "relative_intensity": 35, "raman_active": false, "kinetic_energy": "O 78%, Si 22%", "motion": "bends Si₂O₇ groups"}, {"frequency_cm-1": 490, "symmetry": "Bg", "relative_intensity": null, "raman_active": true, "kinetic_energy": "O 90%", "motion": "bends Si₂O₇ groups"}, {"frequency_cm-1": 492, "symmetry": "Bu (⊥ b)", "relative_intensity": 11, "raman_active": false, "kinetic_energy": "O 86%", "motion": "bends Si₂O₇ groups"}, {"frequency_cm-1": 492, "symmetry": "Au (∥ b)", "relative_intensity": 16, "raman_active": false, "kinetic_energy": "O 72%, Si 28%", "motion": "bends Si₂O₇ groups"}, {"frequency_cm-1": 494, "symmetry": "Bg", "relative_intensity": null, "raman_active": true, "kinetic_energy": "O 72%, Si 26%", "motion": "bends Si₂O₇ groups"}, {"frequency_cm-1": 505, "symmetry": "Bu (⊥ b)", "relative_intensity": 30, "raman_active": false, "kinetic_energy": "O 76%, Si 24%", "motion": "bends Si₂O₇ groups"}, {"frequency_cm-1": 509, "symmetry": "Ag", "relative_intensity": null, "raman_active": true, "kinetic_energy": "O 84%, Si 16%", "motion": "bends Si₂O₇ groups"}, {"frequency_cm-1": 511, "symmetry": "Au (∥ b)", "relative_intensity": 2, "raman_active": false, "kinetic_energy": "O 85%", "motion": "bends Si₂O₇ groups"}, {"frequency_cm-1": 518, "symmetry": "Ag", "relative_intensity": null, "raman_active": true, "kinetic_energy": "O 73%, Si 27%", "motion": "bends Si₂O₇ groups"}, {"frequency_cm-1": 524, "symmetry": "Bg", "relative_intensity": null, "raman_active": true, "kinetic_energy": "O 76%, Si 23%", "motion": "bends Si₂O₇ groups"}, {"frequency_cm-1": 525, "symmetry": "Bu (⊥ b)", "relative_intensity": 27, "raman_active": false, "kinetic_energy": "O 77%, Si 22%", "motion": "bends Si₂O₇ groups"}, {"frequency_cm-1": 537, "symmetry": "Bg", "relative_intensity": null, "raman_active": true, "kinetic_energy": "O 81%, Si 18%", "motion": "bends Si₂O₇ groups"}, {"frequency_cm-1": 545, "symmetry": "Ag", "relative_intensity": null, "raman_active": true, "kinetic_energy": "O 78%, Si 21%", "motion": "bends Si₂O₇ groups"}, {"frequency_cm-1": 550, "symmetry": "Au (∥ b)", "relative_intensity": 4, "raman_active": false, "kinetic_energy": "O 81%, Si 18%", "motion": "bends Si₂O₇ groups"}, {"frequency_cm-1": 554, "symmetry": "Bu (⊥ b)", "relative_intensity": 0, "raman_active": false, "kinetic_energy": "O 80%, Si 19%", "motion": "bends Si₂O₇ groups"}, {"frequency_cm-1": 563, "symmetry": "Ag", "relative_intensity": null, "raman_active": true, "kinetic_energy": "O 84%", "motion": "bends Si₂O₇ groups"}, {"frequency_cm-1": 568, "symmetry": "Bg", "relative_intensity": null, "raman_active": true, "kinetic_energy": "O 83%, Si 16%", "motion": "bends Si₂O₇ groups"}, {"frequency_cm-1": 570, "symmetry": "Au (∥ b)", "relative_intensity": 5, "raman_active": false, "kinetic_energy": "O 82%, Si 17%", "motion": "bends Si₂O₇ groups"}, {"frequency_cm-1": 721, "symmetry": "Ag", "relative_intensity": null, "raman_active": true, "kinetic_energy": "O 67%, Si 33%", "motion": "stretches Si–O symmetrically"}, {"frequency_cm-1": 722, "symmetry": "Bu (⊥ b)", "relative_intensity": 41, "raman_active": false, "kinetic_energy": "O 63%, Si 37%", "motion": "stretches Si–O symmetrically"}, {"frequency_cm-1": 725, "symmetry": "Au (∥ b)", "relative_intensity": 0, "raman_active": false, "kinetic_energy": "O 64%, Si 35%", "motion": "stretches Si–O symmetrically"}, {"frequency_cm-1": 726, "symmetry": "Bg", "relative_intensity": null, "raman_active": true, "kinetic_energy": "O 67%, Si 33%", "motion": "stretches Si–O symmetrically"}, {"frequency_cm-1": 844, "symmetry": "Bg", "relative_intensity": null, "raman_active": true, "kinetic_energy": "O 88%", "motion": "stretches Si–O symmetrically"}, {"frequency_cm-1": 844, "symmetry": "Bu (⊥ b)", "relative_intensity": 19, "raman_active": false, "kinetic_energy": "O 87%", "motion": "stretches Si–O symmetrically"}, {"frequency_cm-1": 844, "symmetry": "Ag", "relative_intensity": null, "raman_active": true, "kinetic_energy": "O 84%, Si 16%", "motion": "stretches Si–O"}, {"frequency_cm-1": 850, "symmetry": "Au (∥ b)", "relative_intensity": 28, "raman_active": false, "kinetic_energy": "O 85%", "motion": "stretches Si–O"}, {"frequency_cm-1": 873, "symmetry": "Au (∥ b)", "relative_intensity": 64, "raman_active": false, "kinetic_energy": "O 60%, Si 40%", "motion": "stretches Si–O antisymmetrically"}, {"frequency_cm-1": 875, "symmetry": "Bu (⊥ b)", "relative_intensity": 100, "raman_active": false, "kinetic_energy": "O 63%, Si 37%", "motion": "stretches Si–O"}, {"frequency_cm-1": 887, "symmetry": "Ag", "relative_intensity": null, "raman_active": true, "kinetic_energy": "O 60%, Si 40%", "motion": "stretches Si–O antisymmetrically"}, {"frequency_cm-1": 894, "symmetry": "Bg", "relative_intensity": null, "raman_active": true, "kinetic_energy": "O 61%, Si 39%", "motion": "stretches Si–O antisymmetrically"}, {"frequency_cm-1": 901, "symmetry": "Au (∥ b)", "relative_intensity": 10, "raman_active": false, "kinetic_energy": "O 69%, Si 31%", "motion": "stretches Si–O antisymmetrically"}, {"frequency_cm-1": 904, "symmetry": "Bu (⊥ b)", "relative_intensity": 23, "raman_active": false, "kinetic_energy": "O 66%, Si 34%", "motion": "stretches Si–O"}, {"frequency_cm-1": 910, "symmetry": "Ag", "relative_intensity": null, "raman_active": true, "kinetic_energy": "O 61%, Si 39%", "motion": "stretches Si–O antisymmetrically"}, {"frequency_cm-1": 911, "symmetry": "Bg", "relative_intensity": null, "raman_active": true, "kinetic_energy": "O 60%, Si 40%", "motion": "stretches Si–O antisymmetrically"}, {"frequency_cm-1": 912, "symmetry": "Au (∥ b)", "relative_intensity": 40, "raman_active": false, "kinetic_energy": "O 68%, Si 32%", "motion": "stretches Si–O"}, {"frequency_cm-1": 915, "symmetry": "Bu (⊥ b)", "relative_intensity": 38, "raman_active": false, "kinetic_energy": "O 58%, Si 42%", "motion": "stretches Si–O antisymmetrically"}, {"frequency_cm-1": 931, "symmetry": "Ag", "relative_intensity": null, "raman_active": true, "kinetic_energy": "O 65%, Si 35%", "motion": "stretches Si–O"}, {"frequency_cm-1": 936, "symmetry": "Bg", "relative_intensity": null, "raman_active": true, "kinetic_energy": "O 67%, Si 33%", "motion": "stretches Si–O"}, {"frequency_cm-1": 939, "symmetry": "Ag", "relative_intensity": null, "raman_active": true, "kinetic_energy": "O 77%, Si 23%", "motion": "stretches Si–O antisymmetrically"}, {"frequency_cm-1": 943, "symmetry": "Bg", "relative_intensity": null, "raman_active": true, "kinetic_energy": "O 75%, Si 25%", "motion": "stretches Si–O antisymmetrically"}, {"frequency_cm-1": 944, "symmetry": "Bu (⊥ b)", "relative_intensity": 71, "raman_active": false, "kinetic_energy": "O 78%, Si 22%", "motion": "stretches Si–O antisymmetrically"}, {"frequency_cm-1": 955, "symmetry": "Au (∥ b)", "relative_intensity": 0, "raman_active": false, "kinetic_energy": "O 62%, Si 38%", "motion": "stretches Si–O antisymmetrically"}, {"frequency_cm-1": 960, "symmetry": "Ag", "relative_intensity": null, "raman_active": true, "kinetic_energy": "O 59%, Si 41%", "motion": "stretches Si–O antisymmetrically"}, {"frequency_cm-1": 976, "symmetry": "Au (∥ b)", "relative_intensity": 59, "raman_active": false, "kinetic_energy": "O 60%, Si 40%", "motion": "stretches Si–O antisymmetrically"}, {"frequency_cm-1": 981, "symmetry": "Bu (⊥ b)", "relative_intensity": 65, "raman_active": false, "kinetic_energy": "O 56%, Si 43%", "motion": "stretches Si–O antisymmetrically"}, {"frequency_cm-1": 981, "symmetry": "Bg", "relative_intensity": null, "raman_active": true, "kinetic_energy": "O 58%, Si 42%", "motion": "stretches Si–O antisymmetrically"}, {"frequency_cm-1": 984, "symmetry": "Ag", "relative_intensity": null, "raman_active": true, "kinetic_energy": "O 54%, Si 45%", "motion": "stretches Si–O antisymmetrically"}, {"frequency_cm-1": 996, "symmetry": "Bu (⊥ b)", "relative_intensity": 56, "raman_active": false, "kinetic_energy": "O 57%, Si 43%", "motion": "stretches Si–O antisymmetrically"}, {"frequency_cm-1": 999, "symmetry": "Bg", "relative_intensity": null, "raman_active": true, "kinetic_energy": "O 53%, Si 46%", "motion": "stretches Si–O antisymmetrically"}, {"frequency_cm-1": 1033, "symmetry": "Au (∥ b)", "relative_intensity": 8, "raman_active": false, "kinetic_energy": "O 59%, Si 41%", "motion": "stretches Si–O antisymmetrically"}]}, "ground_state": {"method": "r²SCAN", "program": "our DFT code", "energy_above_hull_meV_per_atom": 0, "magnetic_order_without_4f_moments": "none"}, "notes_on_the_results": {"notes": ["The Born charges, as means over directions and each element's atoms, are 3.99 for Nd, 3.16 for Si and −2.04 for O. A line's dipole needn't follow from the mean Born charges, since their principal values run from −2.82 to −1.25 for O."]}, "run_times": {"this_property": ["Our DFT code, r²SCAN DFPT Γ-point phonons, permittivity and Born charges with their ground state (44 atoms, 24 k-points): 41 min on 16 vCPUs (Intel Xeon)."]}}